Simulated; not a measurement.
{"step": "CH3C(CH)N* → CH2C(CH)N* + H*", "face": "Mo(111)", "about": "Part of a network of reactions for the thermal atomic layer deposition of Mo on itself. The slab was cut from the crystal at rev-vdW-DF2's lattice (a = 3.149 Å), and is 9.7 Å thick, with its lowest 50% of atoms held. In rev-vdW-DF2 its surface energy is 8% above that of the lowest face that was tried, (110). In rev-vdW-DF2's tests of this slab with Cl, CO and an adatom, a finer k-mesh than the energies' moved an energy of adsorption by up to 0.03 eV (1.5%), a wider cell (where the site was the same) by 0.010 eV (0.6%), and more held layers by 0.06 eV (3.7%), where the percentages are of those energies' mean size.", "method": "Plane-wave PAW DFT in our DFT code. rev-vdW-DF2 made the structures and vibrations, from starts that learned potentials proposed, and r²SCAN+rVV10, optB88-vdW and RPBE are single points on those structures. optB88-vdW is close kin to rev-vdW-DF2, so their agreement shows little, and RPBE has no dispersion, so it binds large fragments too weakly. A star marks what is adsorbed. Each fragment is alone in its cell on a clean face, where a film that grows is crowded and rough. Energies are electronic, with no zero-point energy unless they say so. The slab is Mo84, with its lowest 42 atoms held, in a cell of 1.20 nm² by 27.5 Å, with a dipole correction. Its k-mesh is 2×2 shifted for structures and 3×3 shifted for energies, which are extrapolated from a Gaussian smearing of 0.2 eV. Each energy had a search for lower electronic states. rev-vdW-DF2's also tested for a magnet, and the other methods have spin only where it found one. Wavenumbers are with the slab held still, so by the reduced mass the stretch of a bond to one of its atoms is too low, by up to about half where that atom is much the lighter. Reactants and products are each at their lowest found, and apart, from runs that aren't among those timed here. Atoms count as bonded within 1.22 times the sum of their covalent radii plus 0.1 Å, and hollows of different stacking aren't told apart.", "search": "The learned potential PET-MAD began 18 scans and 40 guesses with the bonds half made, and refined the lowest, which it also tried at 24 other places. Another learned potential climbed from 32 copies of the lowest tops. DFT tried 4 of the lowest paths, and a lower one may exist. Moves between sites and conformers are taken to be faster than the step. One calculator jumped between all these structures, which is the likely cause of any warning on its trajectory's energy.", "known_errors": ["Against 15 barriers of small molecules on Ru, Rh, Ir and NiAl, derived from measurements (three are those of functionals that match molecular beams, one of them RPBE), the mean absolute error was 0.41 eV (46% of the mean size) in rev-vdW-DF2, 0.50 (55%) in r²SCAN+rVV10, 0.35 (39%) in optB88-vdW and 0.16 (18%) in RPBE. On average rev-vdW-DF2 put the 7 from the gas 0.56 eV (77%) too low, the 5 splittings on the surface 0.29 eV (31%) too low and the 3 recombinations 0.28 eV (22%) too high. In rev-vdW-DF2, 29 differences between them of over 0.2 eV (0.87 on average) were 58% off, and 86% had the right sign. So rev-vdW-DF2 missed our pass mark (0.2 eV and 25%, with differences under 50% off and 85% right in sign). RPBE met it. Trends between faces are barely tested. No measured case had a halogen, a precursor or a large ligand, or was on Mo or a silicide.", "A random 162 steps were searched again on PET-MAD alone, about three times as hard and from another seed. In rev-vdW-DF2 its top was over 0.1 eV lower (about 14% of a typical barrier) in 24, and that much higher in 11. Only 10 of the lower ones were converged saddles that lead to the products, and those were at most 0.5 eV lower.", "As a test of the program alone, VASP made r²SCAN+rVV10 single points on the same structures for 1099 steps of smaller fragments without spin. Its barriers differed from our DFT code's by a mean 0.004 eV (0.6% of their mean size), and by at most 0.03."], "outcome": "The top is a saddle that was converged on DFT's forces, with a negative curvature along its mode. DFT relaxations from its two sides gave the structures before and after it. Those could stop at 0.05 eV/Å, so either may be a shelf and no true minimum.", "top_above_the_reactants_eV": {"rev-vdW-DF2": 0.96, "r²SCAN+rVV10": 0.99, "optB88-vdW": 1.01, "RPBE": 1.06, "range": "0.10 eV, 10% of their mean size (0.05 eV without RPBE)"}, "reaction_energy_eV": {"rev-vdW-DF2": 0.14, "r²SCAN+rVV10": -0.01, "optB88-vdW": 0.2, "RPBE": 0.36, "range": "0.37 eV, 208% of their mean size (0.21 eV without RPBE)", "signs": "too near zero to tell"}, "rates": {"about": "By transition-state theory, at kT/h over the highest in free energy of the top and the two sides, with no tunnelling, diffusion or count of equivalent paths. Where two fragments meet, a constant is per site, and is to be multiplied by both coverages. The adsorbate's atoms vibrate harmonically on a rigid slab, with imaginary modes and those under 50 cm⁻¹ raised to that, which understates the entropy of what is loosely bound.", "°C": [200, 300, 400], "forward": {"rev-vdW-DF2_zero_point_change_to_the_top_eV": -0.15, "rev-vdW-DF2_prefactor_over_the_top_at_300_°C_per_s": "2.0e+12", "log10_rate_constant_per_s": {"rev-vdW-DF2": [3.6, 5.2, 6.3], "r²SCAN+rVV10": [3.3, 4.9, 6.0], "optB88-vdW": [3.1, 4.8, 5.9], "RPBE": [2.5, 4.3, 5.5], "range": [1.1, 0.9, 0.8], "range_without_RPBE": [0.5, 0.4, 0.4]}}, "backward": {"rev-vdW-DF2_zero_point_change_to_the_top_eV": 0.04, "rev-vdW-DF2_prefactor_over_the_top_at_300_°C_per_s": "5.2e+12", "log10_rate_constant_per_s": {"rev-vdW-DF2": [3.5, 5.1, 6.2], "r²SCAN+rVV10": [1.5, 3.5, 4.9], "optB88-vdW": [3.6, 5.2, 6.3], "RPBE": [4.7, 6.1, 7.1], "range": [3.2, 2.6, 2.2], "range_without_RPBE": [2.1, 1.7, 1.4]}}}, "in_rev-vdW-DF2": {"apart": {"CH3C(CH)N*": "C to 3 Mo; C to 1 Mo; N to 4 Mo", "CH2C(CH)N*": "C to 3 Mo; C to 1 Mo; C to 2 Mo; N to 4 Mo", "H*": "H to 2 Mo"}, "along_the_path": {"before": {"eV_against_the_top_on_the_structures_mesh": -0.89, "parting_C4–H7_Å": 1.1, "bonded": "C to 3 Mo; C to 1 Mo; N to 4 Mo"}, "top": {"eV_against_the_top_on_the_structures_mesh": 0.0, "parting_C4–H7_Å": 1.66, "bonded": "C to 3 Mo; C to 1 Mo (×2); H to 1 Mo; N to 4 Mo"}, "after": {"eV_against_the_top_on_the_structures_mesh": -0.86, "parting_C4–H7_Å": 3.11, "bonded": "C to 3 Mo; C to 1 Mo (×2); H to 2 Mo; N to 4 Mo"}}, "at_the_top": {"bonds_to_the_slab_Å": {"C1–Mo(s)": [2.25, 2.34, 2.59], "C3–Mo(s)": [2.14], "C4–Mo(s)": [2.35], "H7–Mo(s)": [1.82], "N8–Mo(s)": [2.1, 2.15, 2.23, 2.23]}, "own_bonds_Å": {"C1–H2": 1.1, "C1–C3": 1.45, "C3–C4": 1.45, "C4–H5": 1.09, "C4–H6": 1.09, "C3–N8": 1.42}, "bader_charge_e": -1.8, "bader_charges_e": {"C1": -0.55, "H2": 0.0, "C3": 0.2, "C4": -0.11, "H5": 0.05, "H6": 0.05, "H7": -0.19, "N8": -1.26}, "work_function_eV": {"clean": 4.27, "with_it": 4.02}, "d_band_centre_of_the_bonded_atoms_when_clean_eV": -0.16, "largest_move_of_a_slab_atom_Å": 0.24, "wavenumbers_cm-1": "941i 167 202 235 318 362 384 426 524 619 684 760 877 891 982 1029 1074 1211 1251 1404 1612 2946 3022 3105", "structure_Å": "C1 0.00 0.00 1.34; H2 0.47 0.49 2.21; C3 -1.42 -0.21 1.53; C4 -2.24 0.65 2.37; H5 -1.73 1.12 3.22; H6 -3.27 0.36 2.56; H7 -2.54 2.13 1.68; N8 -2.11 -0.82 0.45; Mo(s) 0.58 1.01 -0.69; Mo(s) -1.86 1.38 0.17; Mo(s) 1.24 -1.39 0.08; Mo(s) -1.15 -0.97 -1.48; Mo(s) -3.84 -0.43 -0.68; Mo(s) -2.79 -2.89 -0.01"}}, "run_times": ["a search for a fragment's poses with the learned potential PET-MAD (92 atoms): 384 s on 16 vCPUs (Intel Xeon).", "a search for a step's saddles with the learned potential PET-MAD (92 atoms): 932 s on 16 vCPUs (Intel Xeon).", "rev-vdW-DF2 search for a saddle and its ends in our DFT code, with the learned potential PET-MAD choosing the steps, 2 runs (92 atoms): 671 to 3,004 s each on 16 vCPUs (AMD EPYC, Intel Xeon).", "rev-vdW-DF2 relaxation of a slab in our DFT code (84 atoms): 71 s on 16 vCPUs (Intel Xeon).", "rev-vdW-DF2 single point on a slab in our DFT code, with a search for lower electronic states, 3 runs (84 to 92 atoms): 73 to 1,145 s each on 16 vCPUs (AMD EPYC, Intel Xeon).", "r²SCAN+rVV10 single point on a slab in our DFT code, with a search for lower electronic states, 2 runs (84 to 92 atoms): 220 to 240 s each on 16 vCPUs (AMD EPYC).", "optB88-vdW single point on a slab in our DFT code, with a search for lower electronic states, 2 runs (84 to 92 atoms): 70 to 107 s each on 16 vCPUs (AMD EPYC).", "RPBE single point on a slab in our DFT code, with a search for lower electronic states, 2 runs (84 to 92 atoms): 80 to 121 s each on 16 vCPUs (AMD EPYC).", "searches for saddles and their ends with a learned potential, and not DFT (92 atoms): 19 s on one shared H100.", "rev-vdW-DF2 force constants of an adsorbate by finite differences in our DFT code, 2 runs (92 atoms): 803 to 2,188 s each on 16 vCPUs (Intel Xeon)."]}